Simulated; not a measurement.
{"formula": "TlPaGeO5", "space_group": "C2/c", "property": "refractive index and optical absorption", "method": {"name": "r²SCAN by independent particles, moved to HSE06's gap, without excitons, local fields, phonons or spin–orbit coupling", "program": "dft", "known_error": "In our tests on 54 crystals with direct gaps over 1.2 eV, it missed the refractive index measured below the gap by 3% on average, while Abbe numbers were about a quarter too high, and absorption near the edge was often only half the measured."}, "notes": ["If p, d or f levels of Tl and Pa form a band edge, spin–orbit coupling mixes them, which can brighten a weak or forbidden transition, though not one that parity forbids, and can shrink the spread between polarisations. r²SCAN misplaces the f levels of Pa, so the transitions from or to them are unreliable.", "The onsets share the error of HSE06's gap. In our three tests on gaps that end in an empty f level, HSE06 without spin–orbit coupling lay 0 to 1.1 eV above the measured optical gap.", "The remaining notes are on the crystal's structure and ground state.", "Few compounds of Pa have been made, so a missing competing phase is likelier than usual.", "Where empty 5f levels set the gap, that in r²SCAN can be far narrower than a hybrid functional's, and we haven't tested it against measurement.", "With spin–orbit coupling a gap in r²SCAN is usually too narrow, so it needn't be nearer the real one than the gap without."], "caution": "Some of these results are doubtful; see the notes after them.", "structure": {"cell": {"a": 7.478, "b": 9.871, "c": 8.106, "beta": 115.86}, "sites": [["Tl", "4e", 0, 0.3319, 0.25], ["Pa", "4a", 0, 0, 0], ["Ge", "4e", 0, 0.688, 0.25], ["O", "4e", 0, 0.0617, 0.25], ["O", "8f", 0.0809, 0.2063, 0.6195], ["O", "8f", 0.1956, 0.4187, 0.8919]], "relaxed_in": "r²SCAN", "starting_structure": "a calculated one from the Alexandria database"}, "values": {"refractive_index_at_long_wavelengths": 1.96, "electronic_permittivity": 3.86, "refractive_index_at_589_nm": 2.01, "refractive_index_at_589_nm_by_polarisation": {"at 7° from a": 1.99, "along b": 2.02, "nearly perpendicular to the ab plane": 2.02}, "birefringence_at_long_wavelengths": 0.031, "birefringence_at_589_nm": 0.032, "abbe_number": 31, "onset_of_direct_absorption_at_1_per_μm_eV": 4.36, "onset_above_band_gap_eV": 0.22, "onset_of_direct_absorption_at_10_per_μm_eV": 5.43, "direct_absorption_at_589_nm_per_μm": 0, "efficiency_of_an_ideal_solar_cell_0.5_μm_thick_by_direct_absorption_percent": 0.0}, "ground_state": {"method": "r²SCAN", "program": "dft", "energy_above_hull_meV_per_atom": 25, "magnetic_order": "none"}, "notes_on_the_results": {"notes": ["Every transition is moved up by 1.25 eV, which makes the least direct gap 4.14 eV, as in HSE06. That is also its band gap.", "The transition across r²SCAN's least direct gap, at Γ, is forbidden or nearly so: its Kane energy 2|p|²/m is under 0.01 eV. The first transition at that point whose mean Kane energy is 1 eV or more lies 1.80 eV higher.", "Some polarisation reaches 1 per μm at 4.33 eV, and at 4.65 eV all of them do, a spread of 0.32 eV. The first polarisation lies nearly perpendicular to the bc plane and the last at 29° from c, 56° apart. In between, the strongest absorption falls back to 1.5 per μm, at 4.54 eV.", "Up to 11 eV, the mean ε₂, smoothed by 0.1 eV, has peaks of 4.3 at 6.5 eV, 4.8 at 7.5 eV and 5.0 at 8.5 eV.", "Spin–orbit coupling, which is left out, narrows the least direct gap by 0.13 eV, and may move the onsets by as much."]}, "run_times": {"this_property": ["HSE06 single point with band energies (16 atoms, 45 k-points, bands at 7 k-points): 2.1 min on 16 vCPUs (Intel Xeon).", "r²SCAN single point with independent-particle optics (16 atoms, 63 k-points, 149 bands, k·p interpolation between the k-points): 63 s on 4 vCPUs (Intel Xeon).", "r²SCAN single point with independent-particle optics (16 atoms, 63 k-points, 1 k-point for the optics, 52 empty bands): 34 s on 4 vCPUs (Intel Xeon).", "Together these used 40 vCPU-minutes."]}}